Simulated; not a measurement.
{"material": "ScPd₂Ga on SiGe(001)", "family": "metallic compounds on silicon and germanium", "design": {"semiconductor": "SiGe", "face": "(001)", "contact": "ScPd2Ga"}, "name": "ScPd₂Ga on SiGe(001)", "semiconductor": "SiGe", "semiconductor_face": "(001)", "contact": "ScPd2Ga", "contact_structure": "relaxed from COD 1523491", "contact_space_group": "Fm-3m", "spin": "none, so any magnetic order is left out", "terminating_element": null, "segregated_element": null, "method": "Periodic cells of alternating semiconductor and contact, each with two interfaces and its own orientation of the contact, which takes the strain. The learned potential PET-MAD chose each cell's endings and arrangement. Our DFT code then relaxed all but the semiconductor's middle in r²SCAN (PAW, 480 eV). A barrier joins r²SCAN's Fermi level to the bulk's HSE06 band edges through the electrostatic potential in that middle, with spin–orbit coupling in the valence edge. It and the interface energy are means of the cell's two interfaces. The interface energy is against the bulk semiconductor and the strained contact, whose strain energy is the learned potential's, at the chemical potentials given, which are in the middle of any range that is left free, and against the pure element for any added atoms. That with no reservoir has each cell at the potentials that favour it least, of those that the two crystals allow. A relaxation has settled once its forces are under 0.12 eV/Å and the next step promises under 0.03 eV, or once they are under 0.35 eV/Å and two steps have gained under 0.03 eV.", "check_against_measurements": {"summary": "This method failed its comparison with measurements on such contacts. Against published barriers of 12 compound contacts on Si and Ge, half of them sputtered nitrides and most with one reading, it was 0.30 eV off (root mean square). The difference between two contacts was 0.36 eV off, which is worse than the 0.26 eV of predicting none, and had the right sign in only 7 of 18 pairs that differ by 0.2 eV or more. Three of the nitrides, including the worst miss, had an amorphous layer at the interface, which the calculation lacks, but it fails without them too. SiGe and interface energies are unchecked. So these values are this method's, and aren't known to be a real contact's.", "properties": {}}, "notes": ["every interface is clean and at 0 K; the search lets the outer 3 to 4 Å of each crystal mix, which for a reactive metal can take up most or all of the contact, as that may be only 11 Å thick", "the search is short and can miss the lowest arrangement, and the barriers have no image lowering or band bending", "the k-mesh is shifted to leave out the zone's centre, so states at a band's very edge aren't sampled; a negative barrier means that the Fermi level lies in the band, and its size is rough", "VASP supplied the band edges' small steps from the k-mesh to the true extrema, and the spin–orbit shift", "SiGe is an ordered crystal, which stands for the alloy with equal parts"], "caution": "Some of these results are doubtful; see the notes after them.", "electron_barrier_eV": 0.35, "hole_barrier_eV": 0.68, "hse06_band_gap_eV": 1.03, "interface_energy_J_per_m2": 0.31, "interface_energy_with_no_reservoir_J_per_m2": 1.01, "values_are": "means over the cells", "cells_without_a_result": 0, "barrier_standard_error_eV": 0.1, "barrier_standard_error_is": "from the difference between a cell's two interfaces", "chemical_potentials_against_the_elements_eV": {"Si": 0.01, "Ge": 0.01, "Sc": -1.2, "Pd": -0.59, "Ga": -1.2}, "cells": [{"contact_face": "(100)", "contact_strains_percent": [-2.1, -2.1], "area_angstrom2": 76.9, "formula": "Ga16Ge40Pd40Sc20Si45", "electron_barrier_eV": 0.29, "hole_barrier_eV": 0.75, "interface_energy_J_per_m2": 0.32, "depth_of_the_deepest_atom_whose_bonding_differs_from_the_bulks_angstrom": 4.1, "k_mesh": [4, 4, 1], "largest_force_eV_per_angstrom": 0.085, "relaxation_settled": true, "thickest_mixed_layer_angstrom": 2.1, "contact_atoms": 76, "contact_atoms_over_3.6_angstrom_from_the_semiconductors": 42, "structure_from_the_learned_potential": {"lattice_angstrom": [[3.921, 7.841, 0.0], [-7.841, 3.921, 0.0], [-0.962, 1.072, 38.692]], "species": ["Pd", "Pd", "Pd", "Pd", "Pd", "Pd", "Pd", "Pd", "Ga", "Ga", "Ga", "Sc", "Ga", "Sc", "Sc", "Sc", "Pd", "Pd", "Pd", "Pd", "Pd", "Pd", "Pd", "Pd", "Si", "Si", "Si", "Si", "Si", "Sc", "Sc", "Ge", "Ge", "Ge", "Ge", "Ge", "Si", "Si", "Si", "Si", "Si", "Ge", "Ge", "Ge", "Ge", "Ge", "Si", "Si", "Si", "Si", "Si", "Ge", "Ge", "Ge", "Ge", "Ge", "Si", "Si", "Si", "Si", "Si", "Ge", "Ge", "Ge", "Ge", "Ge", "Si", "Si", "Si", "Si", "Si", "Ge", "Ge", "Ge", "Ge", "Ge", "Si", "Si", "Si", "Si", "Si", "Ge", "Ge", "Ge", "Ge", "Ge", "Si", "Si", "Si", "Si", "Si", "Ge", "Ge", "Ge", "Ge", "Ge", "Si", "Si", "Si", "Si", "Si", "Ge", "Ge", "Ge", "Ge", "Ge", "Sc", "Sc", "Si", "Si", "Si", "Si", "Pd", "Si", "Pd", "Pd", "Pd", "Pd", "Pd", "Pd", "Pd", "Sc", "Sc", "Sc", "Ga", "Sc", "Ga", "Ga", "Ga", "Pd", "Pd", "Pd", "Pd", "Pd", "Pd", "Pd", "Pd", "Sc", "Sc", "Sc", "Sc", "Ga", "Ga", "Ga", "Ga", "Pd", "Pd", "Pd", "Pd", "Pd", "Pd", "Pd", "Pd", "Sc", "Sc", "Sc", "Sc", "Ga", "Ga", "Ga", "Ga"], "cartesian_positions_angstrom": [[-3.812, 4.71, -16.869], [-4.883, 7.825, -16.814], [-2.114, 8.658, -16.748], [-2.78, 1.926, -16.725], [-1.018, 5.769, -16.738], [-0.004, 2.94, -16.82], [-6.902, 3.729, -16.68], [2.039, 6.852, -16.591], [-4.871, 2.778, -15.434], [0.975, 4.872, -15.341], [-3.03, 6.636, -15.253], [-5.858, 5.865, -15.178], [-0.872, 0.937, -15.1], [-0.059, 7.832, -15.095], [-3.908, 9.586, -14.756], [-1.918, 3.811, -14.726], [-6.441, 3.795, -13.649], [1.55, 6.517, -13.337], [-5.514, 7.802, -13.328], [-1.461, 6.321, -13.214], [-1.595, 9.059, -13.063], [0.06, 2.28, -12.979], [-2.498, 1.361, -12.974], [-4.063, 5.502, -12.978], [-4.094, 3.167, -13.003], [0.162, 4.62, -12.613], [3.383, 7.76, -12.188], [-3.473, 7.826, -12.115], [-0.024, 7.666, -11.788], [-2.065, 3.886, -11.211], [-5.833, 4.03, -10.962], [-3.975, 9.74, -10.593], [-0.068, 1.934, -10.476], [-0.025, 9.732, -10.5], [-3.872, 6.026, -10.451], [0.047, 5.765, -10.359], [-5.887, 5.998, -9.045], [-2.023, 9.81, -9.072], [2.024, 5.838, -9.041], [-1.986, 1.924, -9.02], [-1.96, 5.87, -9.006], [-5.875, 3.959, -7.673], [1.962, 7.798, -7.646], [-1.948, 7.859, -7.644], [-1.973, 3.899, -7.622], [1.966, 3.959, -7.583], [0.009, 7.845, -6.246], [-3.935, 3.921, -6.247], [-3.901, 7.838, -6.234], [0.005, 0.009, -6.262], [-0.012, 3.92, -6.231], [-3.921, 1.96, -4.852], [-3.921, 5.881, -4.852], [-3.921, 9.802, -4.852], [0.0, 1.96, -4.852], [0.0, 5.881, -4.852], [1.96, 5.881, -3.465], [-1.96, 1.96, -3.465], [-1.96, 5.881, -3.465], [-1.96, 9.802, -3.465], [-5.881, 5.881, -3.465], [1.96, 7.841, -2.079], [-1.96, 3.921, -2.079], [-1.96, 7.841, -2.079], [-5.881, 3.921, -2.079], [1.96, 3.921, -2.079], [-3.921, 7.841, -0.693], [0.0, 0.0, -0.693], [0.0, 3.921, -0.693], [0.0, 7.841, -0.693], [-3.921, 3.921, -0.693], [-3.921, 9.802, 0.693], [0.0, 1.96, 0.693], [0.0, 5.881, 0.693], [-3.921, 1.96, 0.693], [-3.921, 5.881, 0.693], [-1.96, 5.881, 2.079], [-1.96, 9.802, 2.079], [-5.881, 5.881, 2.079], [1.96, 5.881, 2.079], [-1.96, 1.96, 2.079], [-1.96, 7.841, 3.465], [-5.881, 3.921, 3.465], [1.96, 3.921, 3.465], [1.96, 7.841, 3.465], [-1.96, 3.921, 3.465], [0.0, 3.921, 4.852], [0.0, 7.841, 4.852], [-3.921, 3.921, 4.852], [-3.921, 7.841, 4.852], [0.0, 0.0, 4.852], [0.028, 5.873, 6.233], [-3.961, 1.96, 6.215], [-3.931, 5.882, 6.251], [-3.87, 9.801, 6.245], [-0.036, 1.962, 6.268], [-1.926, 9.855, 7.662], [-1.943, 5.868, 7.614], [2.005, 5.86, 7.618], [-2.065, 1.952, 7.653], [-5.89, 5.813, 7.665], [-1.857, 7.869, 8.976], [-2.101, 3.96, 9.064], [-5.82, 7.816, 9.084], [1.988, 7.766, 9.087], [-5.814, 3.87, 9.198], [-0.1, 2.003, 9.575], [0.032, 5.76, 9.825], [-3.772, 7.757, 10.386], [-3.907, 4.368, 10.725], [-3.842, 11.221, 10.79], [-0.695, 7.99, 11.213], [2.555, 5.332, 11.549], [0.747, 3.735, 11.634], [-1.595, 3.781, 11.586], [1.633, 7.887, 11.593], [-5.145, 6.22, 11.711], [-2.606, 9.37, 11.881], [-2.399, 6.4, 11.885], [-3.896, 2.322, 11.937], [0.108, 1.39, 12.254], [0.1, 5.898, 13.339], [-5.709, 3.897, 13.364], [-3.985, 7.821, 13.694], [2.929, 6.94, 13.726], [-1.979, 1.943, 13.787], [-2.768, 4.761, 13.848], [-1.007, 8.814, 13.927], [1.08, 2.971, 14.058], [-1.924, 6.795, 15.254], [-2.974, 9.859, 15.238], [0.192, 0.907, 15.256], [-4.775, 5.72, 15.336], [0.903, 7.804, 15.416], [-3.922, 2.938, 15.442], [1.927, 5.031, 15.396], [-0.87, 3.989, 15.512], [1.086, 2.904, 17.016], [-2.883, 4.909, 17.064], [3.0, 6.906, 16.996], [-1.047, 8.802, 16.992], [-1.88, 1.958, 16.97], [-5.861, 3.889, 17.038], [0.015, 5.908, 17.07], [-3.908, 7.828, 16.946], [-0.874, 3.907, 18.658], [-4.872, 5.817, 18.689], [0.998, 7.896, 18.571], [-2.946, 9.78, 18.672], [1.993, 4.929, 18.631], [-1.941, 6.89, 18.695], [0.055, 0.988, 18.681], [-3.898, 2.887, 18.619], [-5.852, 3.844, 20.306], [-1.915, 1.944, 20.287], [-3.924, 7.822, 20.255], [0.045, 5.964, 20.279], [2.931, 6.901, 20.259], [-0.937, 8.834, 20.366], [1.016, 2.918, 20.335], [-2.872, 4.868, 20.222]]}, "structure_relaxed_in_r2scan": {"lattice_angstrom": [[3.921, 7.841, 0.0], [-7.841, 3.921, 0.0], [-0.999, 1.062, 38.657]], "species": ["Pd", "Pd", "Pd", "Pd", "Pd", "Pd", "Pd", "Pd", "Ga", "Ga", "Ga", "Sc", "Ga", "Sc", "Sc", "Sc", "Pd", "Pd", "Pd", "Pd", "Pd", "Pd", "Pd", "Pd", "Si", "Si", "Si", "Si", "Si", "Sc", "Sc", "Ge", "Ge", "Ge", "Ge", "Ge", "Si", "Si", "Si", "Si", "Si", "Ge", "Ge", "Ge", "Ge", "Ge", "Si", "Si", "Si", "Si", "Si", "Ge", "Ge", "Ge", "Ge", "Ge", "Si", "Si", "Si", "Si", "Si", "Ge", "Ge", "Ge", "Ge", "Ge", "Si", "Si", "Si", "Si", "Si", "Ge", "Ge", "Ge", "Ge", "Ge", "Si", "Si", "Si", "Si", "Si", "Ge", "Ge", "Ge", "Ge", "Ge", "Si", "Si", "Si", "Si", "Si", "Ge", "Ge", "Ge", "Ge", "Ge", "Si", "Si", "Si", "Si", "Si", "Ge", "Ge", "Ge", "Ge", "Ge", "Sc", "Sc", "Si", "Si", "Si", "Si", "Pd", "Si", "Pd", "Pd", "Pd", "Pd", "Pd", "Pd", "Pd", "Sc", "Sc", "Sc", "Ga", "Sc", "Ga", "Ga", "Ga", "Pd", "Pd", "Pd", "Pd", "Pd", "Pd", "Pd", "Pd", "Sc", "Sc", "Sc", "Sc", "Ga", "Ga", "Ga", "Ga", "Pd", "Pd", "Pd", "Pd", "Pd", "Pd", "Pd", "Pd", "Sc", "Sc", "Sc", "Sc", "Ga", "Ga", "Ga", "Ga"], "cartesian_positions_angstrom": [[-3.748, 4.717, -16.848], [-4.906, 7.85, -16.776], [-2.149, 8.673, -16.591], [-2.726, 1.948, -16.757], [-0.973, 5.804, -16.728], [0.051, 3.017, -16.817], [-6.932, 3.659, -16.609], [2.011, 6.868, -16.686], [-4.837, 2.804, -15.433], [0.992, 4.914, -15.297], [-3.007, 6.643, -15.226], [-5.834, 5.855, -15.169], [-0.855, 0.989, -15.142], [0.019, 7.84, -15.113], [-4.003, 9.646, -14.686], [-1.917, 3.806, -14.681], [-6.427, 3.8, -13.625], [1.513, 6.506, -13.215], [-5.497, 7.785, -13.29], [-1.448, 6.283, -13.2], [-1.632, 9.011, -13.285], [0.039, 2.247, -12.982], [-2.512, 1.349, -12.991], [-4.053, 5.49, -12.944], [-4.133, 3.127, -12.968], [0.171, 4.576, -12.609], [3.364, 7.752, -12.206], [-3.414, 7.79, -12.104], [-0.125, 7.776, -11.761], [-2.079, 3.896, -11.249], [-5.86, 4.024, -10.969], [-3.962, 9.727, -10.614], [-0.072, 1.945, -10.477], [-0.042, 9.767, -10.417], [-3.887, 5.994, -10.426], [0.034, 5.808, -10.418], [-5.897, 5.992, -9.015], [-2.048, 9.803, -9.016], [2.015, 5.829, -9.064], [-1.974, 1.916, -8.996], [-1.958, 5.852, -9.005], [-5.882, 3.959, -7.654], [1.957, 7.782, -7.652], [-1.945, 7.831, -7.635], [-1.968, 3.894, -7.613], [1.959, 3.966, -7.586], [0.011, 7.839, -6.242], [-3.93, 3.917, -6.244], [-3.906, 7.834, -6.235], [-0.004, 0.008, -6.258], [-0.009, 3.922, -6.228], [-3.921, 1.96, -4.852], [-3.921, 5.881, -4.852], [-3.921, 9.802, -4.852], [0.0, 1.96, -4.852], [0.0, 5.881, -4.852], [1.96, 5.881, -3.465], [-1.96, 1.96, -3.465], [-1.96, 5.881, -3.465], [-1.96, 9.802, -3.465], [-5.881, 5.881, -3.465], [1.96, 7.841, -2.079], [-1.96, 3.921, -2.079], [-1.96, 7.841, -2.079], [-5.881, 3.921, -2.079], [1.96, 3.921, -2.079], [-3.921, 7.841, -0.693], [0.0, 0.0, -0.693], [0.0, 3.921, -0.693], [0.0, 7.841, -0.693], [-3.921, 3.921, -0.693], [-3.921, 9.802, 0.693], [0.0, 1.96, 0.693], [0.0, 5.881, 0.693], [-3.921, 1.96, 0.693], [-3.921, 5.881, 0.693], [-1.96, 5.881, 2.079], [-1.96, 9.802, 2.079], [-5.881, 5.881, 2.079], [1.96, 5.881, 2.079], [-1.96, 1.96, 2.079], [-1.96, 7.841, 3.465], [-5.881, 3.921, 3.465], [1.96, 3.921, 3.465], [1.96, 7.841, 3.465], [-1.96, 3.921, 3.465], [0.0, 3.921, 4.852], [0.0, 7.841, 4.852], [-3.921, 3.921, 4.852], [-3.921, 7.841, 4.852], [0.0, 0.0, 4.852], [0.031, 5.876, 6.225], [-3.953, 1.959, 6.212], [-3.91, 5.886, 6.247], [-3.865, 9.801, 6.249], [-0.029, 1.961, 6.26], [-1.911, 9.857, 7.659], [-1.929, 5.874, 7.614], [2.008, 5.867, 7.606], [-2.053, 1.937, 7.637], [-5.876, 5.801, 7.633], [-1.867, 7.877, 9.0], [-2.066, 3.95, 9.041], [-5.84, 7.811, 9.043], [1.988, 7.761, 9.099], [-5.818, 3.87, 9.215], [-0.082, 1.999, 9.594], [0.024, 5.744, 9.88], [-3.805, 7.742, 10.362], [-3.88, 4.379, 10.702], [-3.838, 11.202, 10.797], [-0.712, 8.002, 11.23], [2.545, 5.321, 11.523], [0.752, 3.706, 11.679], [-1.601, 3.767, 11.567], [1.63, 7.861, 11.602], [-5.136, 6.192, 11.728], [-2.628, 9.364, 11.914], [-2.402, 6.373, 11.837], [-3.894, 2.323, 11.926], [0.101, 1.38, 12.242], [0.085, 5.891, 13.318], [-5.716, 3.872, 13.316], [-4.02, 7.791, 13.683], [2.911, 6.921, 13.736], [-1.956, 1.957, 13.798], [-2.755, 4.813, 13.864], [-1.021, 8.802, 13.924], [1.044, 2.974, 14.085], [-1.975, 6.842, 15.345], [-2.994, 9.794, 15.235], [0.268, 0.842, 15.194], [-4.777, 5.712, 15.338], [0.865, 7.837, 15.404], [-3.916, 2.947, 15.389], [1.915, 5.048, 15.411], [-0.885, 4.052, 15.529], [1.081, 2.891, 16.988], [-2.896, 4.866, 17.083], [2.975, 6.936, 16.972], [-1.034, 8.841, 16.989], [-1.876, 1.977, 16.945], [-5.86, 3.869, 17.024], [0.018, 5.943, 17.078], [-3.943, 7.832, 16.929], [-0.818, 3.916, 18.642], [-4.88, 5.805, 18.701], [0.997, 7.948, 18.584], [-2.983, 9.783, 18.645], [2.002, 4.925, 18.606], [-2.004, 6.92, 18.639], [0.08, 0.98, 18.655], [-3.927, 2.895, 18.681], [-5.894, 3.834, 20.32], [-1.864, 1.975, 20.28], [-3.941, 7.846, 20.284], [0.025, 5.985, 20.23], [2.928, 6.89, 20.247], [-0.992, 8.855, 20.363], [1.033, 2.906, 20.359], [-2.862, 4.895, 20.204]]}}, {"contact_face": "(111)", "contact_strains_percent": [5.0, 1.1], "area_angstrom2": 92.2, "formula": "Ga15Ge48Pd41Sc22Si48", "electron_barrier_eV": 0.41, "hole_barrier_eV": 0.62, "interface_energy_J_per_m2": 0.3, "rough_electron_barriers_at_the_semiconductors_upper_and_lower_faces_from_the_field_in_its_middle_eV": [0.61, 0.21], "depth_of_the_deepest_atom_whose_bonding_differs_from_the_bulks_angstrom": 4.3, "k_mesh": [4, 2, 1], "largest_force_eV_per_angstrom": 0.06, "relaxation_settled": true, "thickest_mixed_layer_angstrom": 2.1, "contact_atoms": 78, "contact_atoms_over_3.6_angstrom_from_the_semiconductors": 45, "structure_from_the_learned_potential": {"lattice_angstrom": [[-7.841, 0.0, 0.0], [-3.921, -11.762, 0.0], [0.988, 2.414, 35.522]], "species": ["Ga", "Ga", "Ga", "Ga", "Ga", "Pd", "Pd", "Pd", "Pd", "Pd", "Sc", "Sc", "Sc", "Sc", "Sc", "Pd", "Pd", "Pd", "Ge", "Pd", "Ge", "Ge", "Ge", "Ge", "Pd", "Ge", "Sc", "Si", "Sc", "Si", "Si", "Si", "Si", "Si", "Ge", "Ge", "Ge", "Ge", "Ge", "Ge", "Si", "Si", "Si", "Si", "Si", "Si", "Ge", "Ge", "Ge", "Ge", "Ge", "Ge", "Si", "Si", "Si", "Si", "Si", "Si", "Ge", "Ge", "Ge", "Ge", "Ge", "Ge", "Si", "Si", "Si", "Si", "Si", "Si", "Ge", "Ge", "Ge", "Ge", "Ge", "Ge", "Si", "Si", "Si", "Si", "Si", "Si", "Ge", "Ge", "Ge", "Ge", "Ge", "Ge", "Si", "Si", "Si", "Si", "Si", "Si", "Ge", "Ge", "Ge", "Ge", "Ge", "Ge", "Si", "Si", "Si", "Si", "Si", "Si", "Ge", "Ge", "Ge", "Ge", "Ge", "Ge", "Pd", "Si", "Pd", "Si", "Si", "Si", "Si", "Si", "Pd", "Pd", "Pd", "Pd", "Sc", "Sc", "Sc", "Sc", "Sc", "Pd", "Pd", "Pd", "Pd", "Pd", "Ga", "Ga", "Ga", "Ga", "Ga", "Pd", "Pd", "Pd", "Pd", "Pd", "Sc", "Sc", "Sc", "Sc", "Sc", "Pd", "Pd", "Pd", "Pd", "Pd", "Ga", "Ga", "Ga", "Ga", "Ga", "Pd", "Pd", "Pd", "Pd", "Pd", "Sc", "Sc", "Sc", "Sc", "Sc", "Pd", "Pd", "Pd", "Pd", "Pd"], "cartesian_positions_angstrom": [[-5.201, -7.253, -14.453], [-5.25, -2.742, -14.231], [-1.243, -0.286, -14.31], [-9.127, -5.058, -14.35], [-9.228, -9.574, -14.372], [-3.836, -9.418, -13.767], [-7.798, -7.366, -13.769], [-4.027, -5.027, -13.489], [-7.772, -2.666, -13.474], [-3.531, -1.153, -13.057], [-6.935, -10.111, -12.707], [-6.219, -0.346, -12.587], [-6.748, -5.128, -12.495], [-2.58, -7.152, -12.548], [-2.223, -3.487, -11.94], [-5.493, -7.726, -11.966], [-1.102, -0.719, -11.756], [-5.052, -3.101, -11.636], [-4.447, -10.025, -11.433], [-9.805, -9.545, -11.289], [-7.939, -7.566, -11.21], [-4.282, -5.518, -10.819], [-7.579, -2.652, -10.746], [-3.715, -1.219, -10.494], [-8.132, -5.182, -10.291], [-7.819, -10.498, -10.11], [-3.922, -8.008, -9.528], [-2.293, -5.752, -9.296], [-11.586, -11.715, -9.381], [-5.713, -2.06, -9.255], [-1.796, -1.943, -9.184], [-6.086, -5.786, -9.184], [-5.81, -9.864, -9.055], [-9.7, -9.815, -8.826], [-2.026, -3.894, -7.723], [-5.962, -7.793, -7.69], [-5.861, -3.917, -7.673], [-1.916, -0.042, -7.576], [-9.786, -7.704, -7.631], [-5.8, -0.12, -7.521], [-7.858, -7.814, -6.244], [-7.862, -3.914, -6.317], [-3.958, -7.837, -6.267], [-3.934, -3.91, -6.261], [-3.857, -0.019, -6.204], [0.038, -0.017, -6.19], [-7.841, -5.881, -4.852], [-7.841, -1.96, -4.852], [-3.921, -5.881, -4.852], [-3.921, -1.96, -4.852], [-7.841, -9.802, -4.852], [-3.921, -9.802, -4.852], [-5.881, -9.802, -3.465], [-5.881, -5.881, -3.465], [-9.802, -9.802, -3.465], [-1.96, -5.881, -3.465], [-1.96, -1.96, -3.465], [-5.881, -1.96, -3.465], [-5.881, -7.841, -2.079], [-5.881, -3.921, -2.079], [-9.802, -7.841, -2.079], [-1.96, -3.921, -2.079], [-5.881, -11.762, -2.079], [-9.802, -11.762, -2.079], [-3.921, -11.762, -0.693], [-3.921, -7.841, -0.693], [-7.841, -11.762, -0.693], [-7.841, -7.841, -0.693], [-7.841, -3.921, -0.693], [-3.921, -3.921, -0.693], [-3.921, -9.802, 0.693], [-3.921, -5.881, 0.693], [-7.841, -9.802, 0.693], [-7.841, -5.881, 0.693], [-7.841, -1.96, 0.693], [-3.921, -1.96, 0.693], [-5.881, -1.96, 2.079], [-9.802, -9.802, 2.079], [-1.96, -1.96, 2.079], [-5.881, -9.802, 2.079], [-5.881, -5.881, 2.079], [-1.96, -5.881, 2.079], [-9.802, -11.762, 3.465], [-9.802, -7.841, 3.465], [-5.881, -11.762, 3.465], [-5.881, -7.841, 3.465], [-5.881, -3.921, 3.465], [-1.96, -3.921, 3.465], [-3.921, -3.921, 4.852], [-7.841, -11.762, 4.852], [-7.841, -3.921, 4.852], [-3.921, -11.762, 4.852], [-3.921, -7.841, 4.852], [-7.841, -7.841, 4.852], [-3.87, -1.963, 6.254], [-7.963, -9.816, 6.17], [-7.82, -1.976, 6.275], [-4.059, -9.801, 6.239], [-3.851, -5.868, 6.289], [-7.767, -5.871, 6.232], [-6.078, -9.78, 7.618], [-5.832, -5.827, 7.671], [-5.82, -2.018, 7.64], [-9.672, -5.844, 7.674], [-9.922, -9.864, 7.592], [-1.948, -1.985, 7.738], [-6.001, -7.799, 9.009], [-9.672, -7.863, 8.968], [-6.213, -0.104, 9.014], [-6.088, -11.726, 9.102], [-5.692, -3.933, 9.158], [-1.579, -3.928, 9.166], [-8.182, -10.172, 9.306], [-3.951, -8.575, 9.936], [-3.496, -2.669, 10.1], [-7.573, -3.155, 10.621], [-4.533, -10.688, 10.723], [-3.973, -5.019, 10.786], [-4.35, -0.399, 10.771], [-7.85, -7.911, 10.707], [-6.937, -0.751, 11.319], [-2.657, -7.182, 11.356], [-6.444, -5.214, 11.521], [-6.938, -10.08, 11.724], [-1.896, -1.135, 11.973], [-9.75, -9.874, 12.093], [-9.349, -4.816, 12.116], [-5.109, -2.819, 12.252], [-5.364, -7.806, 12.185], [-8.096, -7.241, 12.982], [-4.569, -10.624, 13.137], [-7.765, -2.849, 13.121], [-4.106, -5.393, 13.216], [-4.337, -0.297, 13.292], [-2.882, -7.64, 13.922], [-6.757, -5.155, 14.013], [-6.84, -0.586, 14.046], [-2.832, -3.01, 14.102], [-6.982, -9.846, 14.225], [-5.396, -2.596, 14.999], [-1.646, -0.814, 14.923], [-9.774, -10.016, 14.85], [-5.668, -7.503, 14.845], [-9.574, -5.366, 14.905], [-4.351, -5.143, 15.914], [-8.061, -2.964, 15.844], [-4.175, -0.312, 15.995], [-4.492, -9.995, 15.805], [-8.347, -7.74, 15.769], [-6.992, -0.506, 16.649], [-6.944, -9.757, 17.083], [-3.202, -7.747, 16.447], [-7.13, -5.546, 16.493], [-2.926, -2.803, 16.652], [-5.476, -2.495, 17.641], [-1.642, -0.256, 17.725], [-9.629, -9.785, 17.567], [-5.627, -7.458, 17.54], [-9.49, -5.029, 17.525], [-4.095, -4.661, 18.546], [-8.102, -2.438, 18.558], [-4.192, -0.024, 18.752], [-4.352, -9.53, 18.594], [-8.102, -7.398, 18.537], [-2.957, -7.197, 19.117], [-6.818, -4.874, 19.075], [-2.884, -2.447, 19.376], [-6.875, -0.145, 19.379], [-6.853, -9.589, 19.869], [-5.552, -2.488, 20.269], [-1.531, -0.382, 20.5], [-9.618, -9.456, 20.223], [-5.51, -7.074, 20.155], [-9.379, -4.854, 20.169]]}, "structure_relaxed_in_r2scan": {"lattice_angstrom": [[-7.841, 0.0, 0.0], [-3.921, -11.762, 0.0], [1.155, 2.34, 35.511]], "species": ["Ga", "Ga", "Ga", "Ga", "Ga", "Pd", "Pd", "Pd", "Pd", "Pd", "Sc", "Sc", "Sc", "Sc", "Sc", "Pd", "Pd", "Pd", "Ge", "Pd", "Ge", "Ge", "Ge", "Ge", "Pd", "Ge", "Sc", "Si", "Sc", "Si", "Si", "Si", "Si", "Si", "Ge", "Ge", "Ge", "Ge", "Ge", "Ge", "Si", "Si", "Si", "Si", "Si", "Si", "Ge", "Ge", "Ge", "Ge", "Ge", "Ge", "Si", "Si", "Si", "Si", "Si", "Si", "Ge", "Ge", "Ge", "Ge", "Ge", "Ge", "Si", "Si", "Si", "Si", "Si", "Si", "Ge", "Ge", "Ge", "Ge", "Ge", "Ge", "Si", "Si", "Si", "Si", "Si", "Si", "Ge", "Ge", "Ge", "Ge", "Ge", "Ge", "Si", "Si", "Si", "Si", "Si", "Si", "Ge", "Ge", "Ge", "Ge", "Ge", "Ge", "Si", "Si", "Si", "Si", "Si", "Si", "Ge", "Ge", "Ge", "Ge", "Ge", "Ge", "Pd", "Si", "Pd", "Si", "Si", "Si", "Si", "Si", "Pd", "Pd", "Pd", "Pd", "Sc", "Sc", "Sc", "Sc", "Sc", "Pd", "Pd", "Pd", "Pd", "Pd", "Ga", "Ga", "Ga", "Ga", "Ga", "Pd", "Pd", "Pd", "Pd", "Pd", "Sc", "Sc", "Sc", "Sc", "Sc", "Pd", "Pd", "Pd", "Pd", "Pd", "Ga", "Ga", "Ga", "Ga", "Ga", "Pd", "Pd", "Pd", "Pd", "Pd", "Sc", "Sc", "Sc", "Sc", "Sc", "Pd", "Pd", "Pd", "Pd", "Pd"], "cartesian_positions_angstrom": [[-5.309, -7.197, -14.42], [-5.317, -2.682, -14.195], [-1.359, -0.181, -14.359], [-9.229, -4.998, -14.364], [-9.308, -9.546, -14.285], [-3.998, -9.421, -13.85], [-7.899, -7.316, -13.67], [-4.047, -4.981, -13.443], [-7.865, -2.661, -13.47], [-3.537, -1.132, -12.987], [-6.96, -10.073, -12.697], [-6.223, -0.252, -12.666], [-6.802, -5.063, -12.461], [-2.717, -7.198, -12.583], [-2.266, -3.433, -11.901], [-5.588, -7.718, -11.92], [-1.05, -0.633, -11.835], [-5.075, -3.075, -11.576], [-4.423, -9.956, -11.468], [-9.794, -9.467, -11.204], [-8.048, -7.451, -11.106], [-4.326, -5.535, -10.81], [-7.616, -2.533, -10.699], [-3.694, -1.273, -10.418], [-8.143, -5.014, -10.196], [-7.882, -10.599, -10.116], [-3.87, -8.035, -9.513], [-2.289, -5.81, -9.4], [-11.592, -11.657, -9.403], [-5.725, -2.066, -9.174], [-1.764, -2.007, -9.121], [-6.097, -5.77, -9.197], [-5.86, -9.843, -9.155], [-9.721, -9.834, -8.765], [-1.967, -3.972, -7.723], [-5.983, -7.78, -7.738], [-5.832, -3.94, -7.642], [-1.91, -0.028, -7.616], [-9.781, -7.729, -7.604], [-5.799, -0.146, -7.504], [-7.845, -7.816, -6.241], [-7.833, -3.92, -6.289], [-3.975, -7.838, -6.273], [-3.894, -3.921, -6.25], [-3.845, -0.024, -6.209], [0.037, -0.017, -6.191], [-7.841, -5.881, -4.852], [-7.841, -1.96, -4.852], [-3.921, -5.881, -4.852], [-3.921, -1.96, -4.852], [-7.841, -9.802, -4.852], [-3.921, -9.802, -4.852], [-5.881, -9.802, -3.465], [-5.881, -5.881, -3.465], [-9.802, -9.802, -3.465], [-1.96, -5.881, -3.465], [-1.96, -1.96, -3.465], [-5.881, -1.96, -3.465], [-5.881, -7.841, -2.079], [-5.881, -3.921, -2.079], [-9.802, -7.841, -2.079], [-1.96, -3.921, -2.079], [-5.881, -11.762, -2.079], [-9.802, -11.762, -2.079], [-3.921, -11.762, -0.693], [-3.921, -7.841, -0.693], [-7.841, -11.762, -0.693], [-7.841, -7.841, -0.693], [-7.841, -3.921, -0.693], [-3.921, -3.921, -0.693], [-3.921, -9.802, 0.693], [-3.921, -5.881, 0.693], [-7.841, -9.802, 0.693], [-7.841, -5.881, 0.693], [-7.841, -1.96, 0.693], [-3.921, -1.96, 0.693], [-5.881, -1.96, 2.079], [-9.802, -9.802, 2.079], [-1.96, -1.96, 2.079], [-5.881, -9.802, 2.079], [-5.881, -5.881, 2.079], [-1.96, -5.881, 2.079], [-9.802, -11.762, 3.465], [-9.802, -7.841, 3.465], [-5.881, -11.762, 3.465], [-5.881, -7.841, 3.465], [-5.881, -3.921, 3.465], [-1.96, -3.921, 3.465], [-3.921, -3.921, 4.852], [-7.841, -11.762, 4.852], [-7.841, -3.921, 4.852], [-3.921, -11.762, 4.852], [-3.921, -7.841, 4.852], [-7.841, -7.841, 4.852], [-3.866, -1.959, 6.254], [-7.95, -9.818, 6.164], [-7.804, -1.977, 6.284], [-4.06, -9.8, 6.254], [-3.872, -5.863, 6.284], [-7.784, -5.874, 6.224], [-6.088, -9.776, 7.644], [-5.855, -5.837, 7.655], [-5.8, -2.027, 7.658], [-9.691, -5.83, 7.661], [-9.904, -9.889, 7.568], [-1.94, -1.974, 7.736], [-6.048, -7.782, 9.027], [-9.722, -7.87, 8.934], [-6.226, -0.107, 9.008], [-6.126, -11.727, 9.138], [-5.683, -3.966, 9.159], [-1.588, -3.943, 9.191], [-8.265, -10.164, 9.39], [-3.971, -8.544, 9.943], [-3.448, -2.616, 10.11], [-7.555, -3.184, 10.578], [-4.569, -10.666, 10.709], [-3.914, -4.967, 10.771], [-4.377, -0.409, 10.788], [-7.878, -7.919, 10.702], [-7.024, -0.79, 11.24], [-2.658, -7.164, 11.367], [-6.405, -5.162, 11.553], [-6.926, -10.032, 11.735], [-1.912, -1.181, 11.998], [-9.8, -9.885, 12.093], [-9.294, -4.847, 12.173], [-5.093, -2.774, 12.278], [-5.364, -7.801, 12.217], [-8.082, -7.276, 12.979], [-4.598, -10.674, 13.115], [-7.708, -2.855, 13.055], [-4.081, -5.382, 13.195], [-4.276, -0.261, 13.304], [-2.849, -7.622, 13.901], [-6.744, -5.13, 14.043], [-6.833, -0.587, 14.011], [-2.836, -3.021, 14.088], [-7.026, -9.786, 14.23], [-5.427, -2.572, 14.993], [-1.722, -0.765, 14.937], [-9.796, -10.018, 14.814], [-5.728, -7.473, 14.847], [-9.595, -5.363, 14.931], [-4.356, -5.144, 15.939], [-8.095, -2.942, 15.79], [-4.208, -0.276, 16.038], [-4.541, -10.006, 15.791], [-8.373, -7.707, 15.845], [-7.024, -0.502, 16.638], [-6.947, -9.713, 17.14], [-3.247, -7.787, 16.388], [-7.146, -5.501, 16.522], [-2.987, -2.811, 16.638], [-5.486, -2.518, 17.642], [-1.629, -0.251, 17.751], [-9.651, -9.815, 17.532], [-5.597, -7.408, 17.545], [-9.483, -4.958, 17.545], [-4.086, -4.658, 18.569], [-8.072, -2.46, 18.525], [-4.113, 0.009, 18.775], [-4.308, -9.557, 18.551], [-8.041, -7.358, 18.593], [-2.911, -7.209, 19.019], [-6.768, -4.88, 19.114], [-2.836, -2.459, 19.39], [-6.811, -0.18, 19.371], [-6.804, -9.576, 19.936], [-5.467, -2.505, 20.302], [-1.475, -0.365, 20.465], [-9.58, -9.487, 20.168], [-5.443, -7.07, 20.15], [-9.326, -4.916, 20.17]]}}], "notes_on_the_results": {"notes": ["in all of its cells the two crystals have mixed, so the interface isn't abrupt: the barrier there is that of the mixed layer found, and not of the contact's own crystal and face, and the interface energy includes the heat of that reaction, as far as this thin cell and short search let it go", "the search could add or remove atoms at the chemical potentials given, as if from a reservoir, and the interface energy includes what that gained; had the two crystals been their only source, with pure elements left over, the same cells would give 1.01 J/m², or less if those elements reacted in turn"]}, "run_times": ["structure search with the learned potential PET-MAD, 2 runs (161 to 174 atoms): 729 to 909 s each on 16 vCPUs (AMD EPYC).", "r²SCAN relaxation in our DFT code, 2 runs (161 to 174 atoms): 140 to 254 s each on 16 vCPUs (AMD EPYC).", "r²SCAN single point in our DFT code (161 atoms): 333 s on 60 vCPUs (AMD EPYC).", "r²SCAN single point in our DFT code (174 atoms): 175 s on 16 vCPUs (AMD EPYC)."]}